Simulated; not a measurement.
{"formula": "SrCuO2", "space_group": "Cmcm", "property": "infrared spectrum", "method": {"name": "PBEsol+U (U = 7 eV on Cu), from the harmonic vibrations at Γ and the Born charges", "program": "dft", "known_error": "In our tests of r²SCAN on 200 measured infrared and Raman lines of 41 crystals, half of the frequencies were within 1.6% and nine in ten within 7%, soft ones worst, but no intensity was compared with a measurement; none of those tests was in PBEsol+U."}, "notes": ["By symmetry, the optical modes are 4Ag + 4B1g + 4B3g, seen in Raman spectra alone; and 3B1u + 3B2u + 3B3u, seen in infrared spectra alone.", "The magnetic order has less symmetry than the atoms, and the modes are averaged over its domains, so any splitting that it causes is left out.", "The lines are at their harmonic, transverse frequencies. Stability away from Γ wasn't calculated. Only some are described one by one, mostly the strongest. Intensities are areas, averaged over directions and for a mole of the formula as it's written. A relative one has the largest as 100, and is null where symmetry forbids the line. Brackets give the direction of the field that is absorbed. Only the main shares of the kinetic energy are given. A line with no motion named may still stretch bonds.", "The remaining notes are on the crystal's structure and ground state.", "r²SCAN can choose the wrong magnetic order, or give one to a crystal that really has none."], "caution": "Some of these results are doubtful; see the notes after them.", "structure": {"cell": {"a": 3.591, "b": 16.222, "c": 3.913}, "sites": [["Sr", "4c", 0, 0.168, 0.25], ["Cu", "4c", 0, 0.4384, 0.25], ["O", "4c", 0, 0.321, 0.25], ["O", "4c", 0, 0.5553, 0.25]], "relaxed_in": "r²SCAN", "starting_structure": "a calculated one from the Materials Project"}, "values": {"infrared_active_lines": 9, "strongest_line_cm-1": 491, "its_intensity_km_per_mol": 618, "total_intensity_km_per_mol": 2074, "highest_polar_longitudinal_frequency_cm-1": 615, "lines": [{"frequency_cm-1": 78, "symmetry": "B1g", "relative_intensity": null, "raman_active": true, "kinetic_energy": "Sr 49%, Cu 33%, O 18%"}, {"frequency_cm-1": 135, "symmetry": "B1u (∥ c)", "relative_intensity": 11, "raman_active": false, "kinetic_energy": "Sr 51%, Cu 38%"}, {"frequency_cm-1": 156, "symmetry": "B3u (∥ a)", "relative_intensity": 17, "raman_active": false, "kinetic_energy": "O 98%"}, {"frequency_cm-1": 193, "symmetry": "B2u (∥ b)", "relative_intensity": 16, "raman_active": false, "kinetic_energy": "Sr 51%, Cu 37%"}, {"frequency_cm-1": 277, "symmetry": "B1u (∥ c)", "relative_intensity": 41, "raman_active": false, "kinetic_energy": "O 91%"}, {"frequency_cm-1": 277, "symmetry": "B3u (∥ a)", "relative_intensity": 32, "raman_active": false, "kinetic_energy": "O 82%"}, {"frequency_cm-1": 491, "symmetry": "B2u (∥ b)", "relative_intensity": 100, "raman_active": false, "kinetic_energy": "O 85%", "motion": "stretches Cu–O"}, {"frequency_cm-1": 517, "symmetry": "B1u (∥ c)", "relative_intensity": 96, "raman_active": false, "kinetic_energy": "O 81%, Cu 19%", "motion": "stretches Cu–O"}, {"frequency_cm-1": 542, "symmetry": "B2u (∥ b)", "relative_intensity": 15, "raman_active": false, "kinetic_energy": "O 85%", "motion": "stretches Cu–O"}, {"frequency_cm-1": 565, "symmetry": "B3g", "relative_intensity": null, "raman_active": true, "kinetic_energy": "O 89%", "motion": "stretches Cu–O"}], "all_absorbing_lines_cm-1": [135, 143, 156, 193, 277, 277, 491, 517, 542], "their_relative_intensities": [11, 8, 17, 16, 41, 32, 100, 96, 15]}, "measured": ["The measured highest infrared-active phonon that isn't an LO mode is 580 cm⁻¹, at room temperature, by infrared reflectivity, on a single crystal (Popović et al., arXiv:cond-mat/0010221, 2000).", "A measured frequency includes anharmonicity, which a harmonic one leaves out, and a mode that the measurement doesn't see can lie higher."], "ground_state": {"method": "r²SCAN", "program": "dft", "energy_above_hull_meV_per_atom": 0, "magnetic_order": "antiferromagnetic"}, "notes_on_the_results": {"notes": ["Perturbation theory here doesn't take r²SCAN with spin, so the crystal was relaxed again in PBEsol+U, with a U of 7 eV on Cu. These results are for that crystal, and the structure that is given is the one from which it began. The new cell is 1.2% smaller, and its gap on the k-mesh is 1.42 eV.", "The second strongest line, at 517 cm⁻¹, is 96% as strong as the strongest, so a small error could make them change places.", "The Born charges, as means over directions and each element's atoms, are 2.56 for Sr, 1.55 for Cu and −2.06 for O.", "The remaining notes are on the crystal's structure and ground state.", "Without a U, the gap in r²SCAN of a compound with moments on an open d shell can be several times too narrow."]}, "run_times": {"this_property": ["PBEsol+U single point, 4 runs (16 atoms, spin-polarised): from 7 s (24 k-points, light settings) to 39 s (60 k-points) on 4 vCPUs (AMD EPYC), summing to 81 s.", "PBEsol+U single point (16 atoms, 196 k-points, spin-polarised): 32 s on 16 vCPUs (AMD EPYC).", "PBEsol+U search for the lowest filling of the orbitals, 2 runs (16 atoms, 12 k-points, spin-polarised, light settings): 8 to 9 s each on 4 vCPUs (AMD EPYC).", "PBEsol+U relaxation (16 atoms, 60 k-points, spin-polarised, 8 steps): 66 s on 16 vCPUs (AMD EPYC).", "PBEsol+U single point with band energies, 3 runs (16 atoms, 196 k-points, spin-polarised): from 25 s (bands at 86 k-points) to 38 s (bands at 191 k-points) on 16 vCPUs (AMD EPYC), summing to 92 s.", "PBEsol+U DFPT Γ-point phonons, permittivity and Born charges with their ground state (16 atoms, 120 k-points, 480-point k-mesh for the field's response in a reduced basis, spin-polarised): 10 min on 32 vCPUs (AMD EPYC).", "Together these used 6.4 vCPU-hours."]}}